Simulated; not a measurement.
{"formula": "Ta2RuTe4", "space_group": "P-1", "property": "band gap", "method": {"name": "HSE06, without phonons or spin–orbit coupling, but for the values that name the coupling", "program": "dft", "known_error": "In our tests HSE06 closed several narrow gaps, of up to 0.3 eV, and an optical one of 0.75 eV. A zero can also be false where the real crystal has a lower symmetry."}, "notes": ["The calculation keeps the crystal's symmetry, so it could miss a gap that needs orbitals or charges to order, or atoms to pair."], "structure": {"cell": {"a": 7.165, "b": 7.159, "c": 7.203, "alpha": 93.76, "beta": 93.81, "gamma": 92.27}, "sites": [["Ru", "2i", 0.0455, 0.4085, 0.251], ["Ta", "2i", 0.0812, 0.77, 0.4555], ["Ta", "2i", 0.2721, 0.4668, 0.5917], ["Te", "2i", 0.1189, 0.2849, 0.8875], ["Te", "2i", 0.2485, 0.1212, 0.3899], ["Te", "2i", 0.2836, 0.7989, 0.8015], ["Te", "2i", 0.3681, 0.6165, 0.2592]], "relaxed_in": "r²SCAN+rVV10", "starting_structure": "a guess, made by putting other elements into another crystal's structure, and relaxing or resizing it with learned potentials"}, "values": {"band_gap_eV": 0.0, "band_gap_with_spin_orbit_eV": 0.0}, "ground_state": {"method": "r²SCAN+rVV10", "program": "dft", "energy_above_hull_meV_per_atom": 11, "band_gap_eV": 0.0, "band_gap_with_spin_orbit_eV": 0.0, "magnetic_order": "none"}, "notes_on_the_results": {"notes": ["When HSE06 is made self-consistent with spin–orbit coupling, there is still no gap."]}, "run_times": {"this_property": ["HSE06 single point with band energies (14 atoms, 48 k-points, bands at 8 k-points): 46 s on 32 vCPUs (AMD EPYC).", "HSE06 single point (14 atoms, 48 k-points): 37 s on 32 vCPUs (AMD EPYC).", "r²SCAN+SOC single point with band energies (14 atoms, 90 k-points, with a search for the band edges over many further k-points): 61 s on 16 vCPUs (AMD EPYC).", "HSE06+SOC single point (14 atoms, 48 k-points): 7.0 min on 32 vCPUs (AMD EPYC).", "r²SCAN single point (14 atoms, 36 k-points): 15 s on 4 vCPUs (AMD EPYC).", "r²SCAN single point (14 atoms, 250 k-points): 24 s on 16 vCPUs (AMD EPYC).", "r²SCAN single point with band energies (14 atoms, 128 k-points, bands at 343 k-points): 44 s on 16 vCPUs (AMD EPYC).", "Together these used 5.0 vCPU-hours."]}}